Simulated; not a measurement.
{"property": "capture of carriers at a defect's level", "host": "monoclinic HfO₂", "formula": "HfO2", "space_group": "P2_1/c", "defect": "W on a site of Hf next to an interstitial H", "symbol": "W_Hf–H_i", "level": "(+1/0)", "series": ["Capture at the levels of W_Hf–H_i in monoclinic HfO₂", "Capture at the (+1/0) level of W_Hf in monoclinic HfO₂, alone and with a neighbouring defect", "Capture at the (+1/0) level of H_i in monoclinic HfO₂, alone and with a neighbouring defect"], "method": "Every value is calculated by DFT, and not measured, in our plane-wave PAW DFT code. Each is under its method's name: the screened hybrid HSE06; DD-r²SCAN, which is r²SCAN with a share of 1/ε∞ = 0.22 of unscreened exact exchange; the middle-range hybrid HISS; or plain r²SCAN, whose gap is too narrow. The cell has 144 sites, on r²SCAN's lattice, with one mean-value k-point and smooth cutoffs centred on 510 eV (HSE06 and HISS) and 540 eV (DD-r²SCAN and r²SCAN). Each charge's start came from a search of many sites, shapes and spins in r²SCAN and HSE06, on an earlier build. HSE06 relaxed those starts. To find two states that a downhill path joins, one charge's structure is then given the other charge and relaxed. Each method relaxed both states at those spins, and followed each along the line through the minima, with closed shells kept unpolarised. Lower electronic states were searched for at both minima's structures, and not at the other points. The points take a looser SCF tolerance than the default, which moved a test's energy by under 0.2 meV. Where the carrier leaves its orbital on the defect, the difference of the two curves is extended as a straight line. Levels have Kumagai and Oba's correction (Phys. Rev. B 89, 195205), and count from that method's own band edges. The ions beyond the cell are added, as a second vibration that a point charge displaces, to the relaxation energies, Huang–Rhys factors, light, barriers and cross-sections. Cross-sections follow Alkauskas, Yan and Van de Walle (Phys. Rev. B 90, 075202), on each method's anharmonic curves. All take HSE06's electron–phonon coupling with the bands within 26 meV of the edge, uncorrected for the cell's charge, and a point charge's Sommerfeld factor at HSE06's harmonic mean mass. That analysis is by our own code. There is no spin–orbit coupling, dispersion term, vibrational entropy or narrowing of the gap by vibrations.", "lab_check": {"result": "This kind missed most of the marks that were set before it was compared with measurements. Only its levels passed. The figures are HSE06's, mostly for Si, Ge and GaN, and no gate oxide or silicon nitride was checked.", "levels": "Passed in HSE06 and DD-r²SCAN, and missed in the other two. 55 of 57 were found, and missed by 0.13 eV on average (10% of the gap), and by up to 0.67. DD-r²SCAN's missed by 0.13, HISS's by 0.18 and r²SCAN's by 0.28. Differences within a host missed by 0.14 eV, which is 90% of their mean size, though those over 0.2 eV had the right sign in 93% of pairs. The only three in oxides (Ga₂O₃ and ZnO) were all about 0.4 eV too shallow (34 to 71% of their depth). HSE06's gaps of GaN and AlN are 8% too narrow, and the other hybrids' 5 to 16% too wide. Oxides' gaps may be further off.", "relaxation_energies": "Missed. 20 were too large by 0.17 eV on average (53% of the measured mean), as an offset and not a factor, and the other hybrids' were larger still. In GaN about 0.07 eV of that comes from how the measured ones are defined. Changes within a host were good to 28%, and those over 0.1 eV had the right sign in 96% of pairs. Ten phonon energies were 37% too low, largely as they leave out the ions beyond the cell.", "light": "Missed. All 16 energies were too low, by 0.45 eV on average (17%; DD-r²SCAN's missed by 12% and HISS's by 11%) and by up to 1.3 in ZnO, though changes over 0.2 eV within a host all had the right sign. Ten widths in GaN were within 11% on average, but their order was unreliable.", "cross_sections": "Missed badly. 30 of 44 got a value. The 16 that release under three times their relaxation energy were off by a median factor of 10, and by up to 10⁵. The other 14 were off by a median factor of about 6,000, and by up to 10¹⁰ or more, nearly all too low, as were all 7 at attractive centres.", "barriers": "Missed. The cross-sections' own had a value for only 11, which missed by 0.02 eV on average, or as much as their size. Of the 16 classical barriers on the curves, 8 were under 0.1 eV, and the rest were 0.12 to 2.3 eV. So a high barrier or a small cross-section here doesn't show that the real capture is slow."}, "known_error": "A random sample, of 69 levels of 25 defects, was repeated in HSE06 in a cell about twice as large, at one k-point. In gaps over 2 eV the levels moved by 0.3% of the gap on average, the relaxation energies by 1.5% of their mean and the barriers by 5% of theirs. In narrower gaps those were 1.3%, 7% and 27%, the last mostly in a few cases. Cross-sections typically moved under twofold, but at worst by over 10⁵ (in Ge). By the later, fuller set of those repeats, about one in nine distances between the minima, and one in seven Huang–Rhys factors, moved by 10% or more. Searching 26 crossings in all coordinates changed their barriers by about 20% of their mean, and lowered 5 by over 0.1 eV. In a small cell, VASP's HSE06 repeated 172 sums of the two relaxation energies to 0.3% of their mean in the wider gaps, and to 0.5% in the narrower. In one more it ended in another electronic state, and was 55% higher. A barrier that rests on an extended curve is rough. Searching 61 defects again, with three times the random moves, found a lower state at 7 of their 183 stable charges (4%).", "definitions": "Q is the mass-weighted distance along the straight line from the higher charge's minimum (x = 0) to the lower's (x = 1). A charge's relaxation energy is its energy at the other's structure above its own minimum. Its phonon energy is from the cell's curvature along Q about that minimum, and its Huang–Rhys factor counts the phonons in its relaxation. A barrier on the curves is the least classical energy at which the two states meet, with the carrier at its band's edge. Tunnelling or a crossing off the line can make a real activation energy far lower, and a repulsive centre's field adds to it. Marcus's is (released − λ)²/4λ, for the mean relaxation energy λ, where the two are within twofold. A capture is inverted if it releases more than the final charge's relaxation energy. Light's energies are vertical ones, between the level and that band's edge. They're given where they lie in the gap and both charges keep the carrier on the defect, and don't show that it glows. A width is at half height, for a Gaussian. It takes one vibration along the line for all those in the cell, and so is narrower than they would give wherever soft and stiff ones both take part. A cross-section is for direct capture by many phonons alone, into one final structure, and is the coefficient over √(3kT/m), with the density-of-states mass. It leaves out capture through excited or hydrogen-like states, other vibrations, Auger capture and light, so a real one can be far larger. The carrier is taken to be in its band, though many oxides trap holes by themselves. A host's atom between the sites, with an empty site beside it, has sometimes just swung aside by about 1 Å, with its bonds whole. A small v is a vacancy.", "notes_with_values_in_HSE06_unless_they_name_another_method": ["In this host HSE06 traps a hole with no defect, about 0.11 eV from its band's edge. So a defect binds one only by as much as its level is deeper than that.", "Some of these results are doubtful; see the notes after them."], "band_gap_eV": {"HSE06": 5.72, "DD-r²SCAN": 6.58, "HISS": 6.58, "r²SCAN": 4.59}, "level_above_valence_band_eV": {"HSE06": 3.44, "DD-r²SCAN": 3.95, "HISS": 4.2, "r²SCAN": 2.51}, "distance_between_the_minima_u½Å": {"HSE06": 4.53, "DD-r²SCAN": 4.53, "HISS": 4.51, "r²SCAN": 4.52}, "longest_move_of_an_atom_Å": {"HSE06": 1.17, "DD-r²SCAN": 1.18, "HISS": 1.19, "r²SCAN": 1.15}, "part_of_each_relaxation_energy_from_ions_beyond_the_cell_eV": 0.28, "states": [{"charge": 1, "net_spin_μB": 2, "structure_in_HSE06": "One W lies on a 7-fold site of Hf, with 7 O at 2.02 to 2.20 Å. One H lies between the sites, with 1 O at 0.97 Å. Those two atoms are 2.92 Å apart.", "relaxation_energy_eV": {"HSE06": 2.92, "DD-r²SCAN": 3.11, "HISS": 3.4, "r²SCAN": 2.49}, "phonon_energy_meV": {"HSE06": 100, "DD-r²SCAN": 104, "HISS": 107, "r²SCAN": 98}, "Huang_Rhys_factor": {"HSE06": 30.0, "DD-r²SCAN": 30.0, "HISS": 33.0, "r²SCAN": 26.0}}, {"charge": 0, "net_spin_μB": 1, "structure_in_HSE06": "One W lies on a 7-fold site of Hf, with 1 H at 1.65 Å and 7 O at 2.01 to 2.22 Å. One H lies between the sites, with 1 W at 1.65 Å and 6 O at 2.07 to 2.38 Å. Those two atoms are 1.65 Å apart.", "relaxation_is_a_rough_one_from_an_extended_curve_in": "r²SCAN", "relaxation_energy_eV": {"HSE06": 2.35, "DD-r²SCAN": 2.44, "HISS": 2.4, "r²SCAN": 3.04}, "phonon_energy_meV": {"HSE06": 87, "DD-r²SCAN": 89, "HISS": 91, "r²SCAN": 84}, "Huang_Rhys_factor": {"HSE06": 27.0, "DD-r²SCAN": 28.0, "HISS": 27.0, "r²SCAN": 36.0}}], "electron_capture": {"reaction": "W_Hf–H_i(+1) + e⁻ → W_Hf–H_i(0)", "centre": "attractive", "energy_released_eV": {"HSE06": 2.28, "DD-r²SCAN": 2.63, "HISS": 2.38, "r²SCAN": 2.07}, "barrier_rests_on_an_extended_curve_in": "HSE06, DD-r²SCAN, HISS and r²SCAN", "barrier_on_the_curves_eV": {"HSE06": "0.0 to 0.1, by where the extension begins", "DD-r²SCAN": 0.0, "HISS": "0.0 to 0.1, by where the extension begins", "r²SCAN": "0.2 to 0.4, by where the extension begins"}, "Marcus's_barrier_eV": {"HSE06": 0.01, "DD-r²SCAN": 0.0, "HISS": 0.02, "r²SCAN": 0.04}, "emitted_light_eV": {"DD-r²SCAN": 0.19}, "absorbed_light_that_frees_the_carrier_eV": {"HSE06": 5.2, "DD-r²SCAN": 5.73, "HISS": 5.78, "r²SCAN": 4.56}, "doubts_on_the_cross_section": "An attractive centre often captures much faster through its hydrogen-like states. A value over 2.7e-14 cm² passes what s-wave scattering allows at 300 K, so it only shows that the capture is very fast.", "direct_multiphonon_cross_section_at_300_K_cm²": {"DD-r²SCAN": 2.2e-12}, "in_HSE06": {"coupling_eV_per_u½Å": 0.048, "coupling_taken_at": "W_Hf–H_i(0)", "Sommerfeld_factor_at_300_K": 10.0}}, "hole_capture": {"reaction": "W_Hf–H_i(0) + h⁺ → W_Hf–H_i(+1)", "centre": "neutral", "energy_released_eV": {"HSE06": 3.44, "DD-r²SCAN": 3.95, "HISS": 4.2, "r²SCAN": 2.51}, "barrier_on_the_curves_eV": {"r²SCAN": 0.0}, "Marcus's_barrier_eV": {"HSE06": 0.06, "DD-r²SCAN": 0.13, "HISS": 0.15, "r²SCAN": 0.01}, "emitted_light_eV": {"HSE06": 0.52, "DD-r²SCAN": 0.85, "HISS": 0.8}, "its_width_at_0_K_eV": {"DD-r²SCAN": 0.52, "HISS": 0.55}, "absorbed_light_that_frees_the_carrier_eV": {"DD-r²SCAN": 6.39}, "doubts_on_the_cross_section": "In HSE06, DD-r²SCAN and HISS the curves cross close to the minimum at which the coupling was taken, where a coupling that is linear in the move vanishes, so the cross-section may be off tenfold or more, mostly by being too small.", "direct_multiphonon_cross_section_at_300_K_cm²": {"HSE06": 4.1e-17, "DD-r²SCAN": 3.8e-18, "HISS": 8e-18}, "its_range_among_the_hybrids_in_decades": 1.0, "in_HSE06": {"coupling_eV_per_u½Å": 0.038, "coupling_taken_at": "W_Hf–H_i(0)", "Sommerfeld_factor_at_300_K": 1.0, "coefficient_at_300_K_cm³_per_s": 2.7e-10, "cross_section_cm²": {"150 K": 5.2e-17, "450 K": 4.1e-17}, "its_activation_energy_near_300_K_eV": 0.0}}, "agreement_between_methods": {"the_level_lies": {"in the gap's upper half": "HSE06, DD-r²SCAN, HISS and r²SCAN"}, "the_electron's_capture_is": {"not inverted": "HSE06, HISS and r²SCAN", "inverted": "DD-r²SCAN"}, "the_hole's_capture_is": {"inverted": "HSE06, DD-r²SCAN, HISS and r²SCAN"}, "range_of_λ_among_the_hybrids_as_percent_of_its_mean": 10}, "atoms_in_HSE06": {"orbital_that_takes_the_carrier": "By Löwdin's projections at x = 0.5 and one k-point, which can make like atoms differ, it has 34% on H1 (mostly s), 26% on W1 (mostly d) and 14% on O1 (mostly p), and 1% on the half of the atoms that is furthest from the defect.", "bonds_and_near_distances_that_change_most_Å_from_+1_to_0": ["W1–H1 2.924 → 1.646", "O1–H1 0.975 → 2.219", "Hf1–H1 2.368 → 2.949", "Hf2–O1 2.196 → 2.044", "O1–Hf3 2.279 → 2.133", "Hf1–O1 2.180 → 2.050"], "columns": "atom | place at x = 0, in Å from the defect's middle | move to x = 1, in Å | moments at x = 0 and 1, in μB | Bader charges likewise", "nearest_atoms": ["W1 | -0.60 -0.12 1.33 | 0.07 0.02 -0.10 | 1.52 0.80 | 2.50 2.61", "H1 | 0.60 0.12 -1.33 | -0.32 -0.07 1.12 | 0.01 -0.01 | 0.61 -0.23", "O1 | 0.97 -0.60 -1.88 | 0.12 -0.22 -0.20 | 0.00 0.00 | -1.33 -1.36", "O2 | 1.58 1.79 -1.05 | 0.00 0.04 0.00 | 0.00 0.00 | -1.37 -1.36", "O3 | 1.09 0.96 1.54 | 0.01 0.06 0.03 | 0.05 0.04 | -1.32 -1.29", "O4 | 0.15 -0.77 3.11 | -0.01 0.05 -0.04 | 0.03 0.01 | -1.31 -1.31", "O5 | 0.57 -1.62 0.58 | -0.08 -0.17 0.14 | 0.07 0.03 | -1.32 -1.30", "O6 | -2.15 -1.22 2.27 | 0.03 0.00 -0.04 | 0.04 0.02 | -1.37 -1.37", "O7 | -1.18 1.34 -0.14 | -0.10 0.07 0.05 | 0.05 0.02 | -1.38 -1.35", "O8 | -1.63 1.42 2.47 | 0.02 -0.01 -0.01 | 0.04 0.01 | -1.38 -1.38", "O9 | -1.70 -1.12 -0.29 | 0.00 0.01 -0.01 | 0.03 0.01 | -1.37 -1.36", "Hf1 | 2.92 0.38 -1.77 | -0.15 -0.05 0.00 | 0.00 0.00 | 2.76 2.77", "O10 | -0.77 1.43 -2.74 | -0.01 0.00 0.03 | 0.00 0.00 | -1.41 -1.41", "Hf2 | -0.21 -2.35 -1.27 | 0.08 0.09 -0.02 | 0.02 0.01 | 2.77 2.77", "Hf3 | 0.28 -0.06 -3.98 | 0.02 -0.05 0.06 | 0.00 0.00 | 2.77 2.77"]}, "curves_in_HSE06": {"columns": "x | Q in u½Å | the cell's energy in eV above its own minimum, of W_Hf–H_i(+1) | of W_Hf–H_i(0). Brackets mark a point that the curve leaves out, as one charge's electrons are changing their state there or before it, and a dash one that wasn't obtained.", "points": ["-0.28 | -1.25 | 2.570 | (4.685)", "-0.21 | -0.93 | 1.404 | (3.513)", "-0.14 | -0.64 | 0.619 | (2.719)", "-0.08 | -0.38 | 0.210 | (2.300)", "0.00 | 0.00 | 0.000 | (2.069)", "0.10 | 0.45 | 0.217 | 2.203", "0.20 | 0.91 | 0.705 | 2.395", "0.30 | 1.36 | 1.247 | 2.422", "0.40 | 1.81 | 1.661 | 2.232", "0.50 | 2.27 | 1.881 | 1.898", "0.60 | 2.72 | 1.973 | 1.458", "0.70 | 3.17 | 2.031 | 0.962", "0.80 | 3.62 | 2.121 | 0.497", "0.90 | 4.08 | 2.300 | 0.144", "1.00 | 4.53 | 2.637 | 0.000", "1.10 | 4.99 | 3.260 | 0.207", "1.17 | 5.30 | 3.907 | 0.637", "1.24 | 5.62 | (4.877) | 1.443", "1.31 | 5.92 | – | 2.652"]}, "host_crystal": {"primitive_cell_Å": ["5.1136 0.0000 -0.0068", "0.0000 5.1816 0.0000", "-0.8647 0.0000 5.2237"], "supercell_matrix": [[-1, 2, -1], [1, 2, 1], [2, -1, -1]], "nearest_image_Å": 12.4, "means_over_directions_in_r²SCAN": {"optical_permittivity": 4.55, "static_permittivity": 17.6, "mean_longitudinal_optical_phonon_meV": 83}, "masses_of_one_band_and_valley_in_HSE06": {"electron": {"density_of_states": 1.6, "harmonic_mean": 1.3}, "hole": {"density_of_states": 3.1, "harmonic_mean": 2.7}}}, "notes_on_the_results": {"notes_with_values_in_HSE06_unless_they_name_another_method": ["This W_Hf–H_i(+1) lies 0.02 eV above the lowest that was found at that charge. The level between the two charges' lowest states is at 3.46 eV from the valence band's edge.", "In r²SCAN the search's lowest W_Hf–H_i(+1) had a net spin of 0 μB, but that method's values here are at HSE06's spin.", "At the other charge's structure W_Hf–H_i(+1) has a lower electronic state than the one whose values are given: by 1.87 eV in HSE06 (net spin 0 μB) and 1.79 eV in r²SCAN (net spin 0 μB).", "When the lowest W_Hf–H_i(+1) was given an electron, it relaxed to a state 1.42 eV above the lowest W_Hf–H_i(0).", "In HSE06, DD-r²SCAN and HISS the carrier changes its orbital on the defect between the minima. The curves keep to one orbital, so barriers beyond that change are less sure.", "In HSE06, DD-r²SCAN and HISS a curve has a hump between the minima, so the straight line is a poor path, and its barriers, phonon energies and cross-sections may be far off.", "In DD-r²SCAN and HISS the carrier moves to other atoms on the way to the conduction band, and the curves follow it. Its first orbital might give a lower barrier.", "In r²SCAN the curves leave out one or more points at or between the minima, from where the energy or slope breaks from their trend, so barriers beyond that are less sure.", "In r²SCAN an atom moves by over 0.6 Å, so one straight vibration describes the change only roughly."]}, "run_times": ["HSE06 relaxation and search for lower electronic states in our DFT code, 4 runs (145 atoms): 35 to 58 s each on one H100.", "HSE06 in our DFT code: both charges' relaxations, the points of both curves, and the searches for lower electronic states (145 atoms): 495 s on one H100.", "HSE06 relaxation of the perfect supercell, and band edges in the primitive cell, in our DFT code (144 atoms): 19 s on one H200.", "HSE06 electron–phonon couplings with the band edges in our DFT code (145 atoms): 211 s on one H100.", "DD-r²SCAN in our DFT code: both charges' relaxations, the points of both curves, and the searches for lower electronic states (145 atoms): 651 s on one H100.", "DD-r²SCAN relaxation of the perfect supercell, and band edges in the primitive cell, in our DFT code (144 atoms): 17 s on one H200.", "HISS in our DFT code: both charges' relaxations, the points of both curves, and the searches for lower electronic states (145 atoms): 587 s on one H100.", "HISS relaxation of the perfect supercell, and band edges in the primitive cell, in our DFT code (144 atoms): 49 s on one H200.", "r²SCAN in our DFT code: both charges' relaxations, the points of both curves, and the searches for lower electronic states (145 atoms): 3,088 s on 32 vCPUs (Intel Xeon Platinum 8488C).", "r²SCAN relaxation of the perfect supercell, and band edges in the primitive cell, in our DFT code (144 atoms): 20 s on 32 vCPUs (AMD EPYC)."]}